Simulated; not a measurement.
{"formula": "Ta2VMn", "space_group": "P4/mmm", "property": "electric field gradients and quadrupole couplings", "method": {"name": "r²SCAN", "program": "dft", "known_error": "In our tests on 74 crystals, none a known magnet or with a U, 83 quadrupole couplings lay typically 10% from the measured ones, but small ones can be far off, and in four salts with nearly degenerate d orbitals Fe's Mössbauer splittings were mostly 1.6 to 3 times too large."}, "notes": ["The gradients are for atoms at rest. Vzz is the tensor's principal value of largest size. A coupling is the size of eQVzz/h, for the isotope's tabulated quadrupole moment Q (Stone, IAEA, INDC(NDS)-0833, 2021).", "Spin–orbit coupling is left out, which can move the gradients at and beside Ta. In our tests it moved some heavy elements' by next to nothing, and Bi's in Bi₂Se₃ by over half.", "The gradients are those of the magnetic state, whose order, uneven filling of the orbitals or slight distortion can give a site a gradient or an asymmetry that the structure's symmetry forbids. Where it makes a site's atoms differ, the largest is given. An NQR line leaves out the hyperfine field of that order, which would split it.", "The remaining notes are on the crystal's structure and ground state.", "r²SCAN can give a metal moments that are too large, or that the real one lacks, and can choose the wrong order."], "caution": "Some of these results are doubtful; see the notes after them.", "values": {"sites": {"Ta": {"Vzz_1e21_V_per_m2": 7.54, "asymmetry": 0.86, "isotope": "181Ta", "quadrupole_coupling_size_MHz": 578, "highest_NQR_line_MHz": 114}, "V": {"Vzz_1e21_V_per_m2": -0.88, "asymmetry": 0.0, "Vzz_axis": "along c", "isotope": "51V", "quadrupole_coupling_size_MHz": 1.11, "highest_NQR_line_MHz": 0.237}, "Mn": {"Vzz_1e21_V_per_m2": 1.26, "asymmetry": 0.0, "isotope": "55Mn", "quadrupole_coupling_size_MHz": 10.1, "highest_NQR_line_MHz": 3.02}}}, "structure": {"cell": {"a": 4.378, "c": 3.113}, "sites": [["Ta", "2e", 0, 0.5, 0.5], ["V", "1a", 0, 0, 0], ["Mn", "1c", 0.5, 0.5, 0]], "relaxed_in": "r²SCAN", "starting_structure": "a calculated one from the Alexandria database"}, "ground_state": {"method": "r²SCAN", "program": "dft", "energy_above_hull_meV_per_atom": 106, "magnetic_order": "antiferromagnetic"}, "notes_on_the_results": {"notes": ["By Löwdin's projections, V's d orbitals hold 4.01 electrons, and dxy + dx²−y² − (dxz + dyz)/2 − dz² is 0.00, with z along the axis of Vzz. These counts move charge from anions to cations, so they compare only between sites with like neighbours, and to about 0.03 electron. A positive imbalance makes Vzz more positive, but uneven p orbitals, which aren't counted, often outweigh it.", "At Ta and Mn, a coarser mesh of k-points may change the gradient by up to a quarter, or by 0.04 × 10²¹ V/m² where it is small.", "Where the asymmetry is near 1, Vzz's sign and axis say little."]}, "run_times": {"this_property": ["r²SCAN single point with electric field gradients, 2 runs (8 atoms, spin-polarised): 40 s (3,380 k-points) and 43 s (1,536 k-points) on 16 vCPUs (Intel Xeon).", "r²SCAN single point (8 atoms, 720 k-points, spin-polarised): 1.7 min on 4 vCPUs (Intel Xeon).", "Together these used 29 vCPU-minutes."]}}